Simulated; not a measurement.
{"defect": "F in place of O", "place": "8.5 Å from the electrode's outer plane at interface 1, in the amorphous HfO₂", "stack": "amorphous HfO₂ between TiN(001) electrodes", "series": ["F in place of O, in a stack of amorphous HfO₂ between TiN(001) electrodes, by its depth", "Impurities in place of O in the middle of the oxide, in a stack of amorphous HfO₂ between TiN(001) electrodes, by the element", "F in place of O in the middle of the oxide, for amorphous HfO₂ between electrodes, by the electrode"], "model": "The clean cell has 289 atoms and an area of 116 Å², with sides of 10.8 and 10.8 Å. It repeats the electrode and the oxide with no vacuum, so it's a shorted capacitor with two interfaces, whose outer planes of metal are 18.8 Å apart. The electrode is 5 atomic planes of rock-salt TiN(001). It has r²SCAN's lattice. The oxide has its exact formula, with no further oxygen for the electrode. So thin a glass lies partly in layers along the electrodes. The learned potential PET-MAD melted the oxide and cooled it over 19 ps to its bulk's density, with springs that kept the electrode whole and the layers from mixing. r²SCAN took the lowest of 3 such stacks, tried 14 local disturbances on it (none of the last round lowered it by over 0.06 eV), and relaxed its atoms and period. It is one model, and a real interface has many structures. A barrier comes from a straight line through the oxide's inner potentials, extended towards the metal, though in a glass they can bend. ", "method": "Plane-wave PAW DFT, with waves that fade out about a cutoff of 510 eV and end at 561, a shifted 2×2×1 k-mesh and 0.2 eV of Gaussian smearing, extrapolated to none. The meta-GGA r²SCAN and the screened hybrid HSE06 each relaxed all the atoms, and the meta-GGA LAK is a single point on r²SCAN's structures. Each functional's last run had a search for lower electronic states, and a free spin unless a note says otherwise. A hybrid gives the oxide the widest gap of these, and is the least suited to the metal. The learned potential PET-MAD relaxed 14 starts at this site. r²SCAN relaxed 3 of the resulting forms, and then the lowest with its ions moved as for a higher and a lower charge. HSE06 began from r²SCAN's lowest, from any near rival of another charge, and with those moves if a level lay near the Fermi level. Before r²SCAN's lowest form was chosen, another learned potential relaxed 64 distortions of the best so far, which gave no new form to try. The lattice is the clean stack's. Every formation energy includes r²SCAN's step to a 4×4×1 mesh, which is +0.03 eV. The oxide's band edges are its bulk's in the same functional, lined up by the potential at its inner atoms. A glass's lie in the tails of its bands. The cell is neutral, so any charge on the defect comes from the electrodes, whose Fermi level sets it. Every value is for this cell's 8.6 × 10¹³ defects per cm², with no correction to a lone defect. Inside the oxide that density favours smaller charges, lowers a positive defect's levels and raises a negative one's. No value has vibrations or temperature.", "known_errors": "Against 10 measured barriers for electrons, in stacks with stoichiometric interfaces, HSE06 was 1.34 eV off on average (42% of their size), mostly too low. That failed our check, as it did no better between like cases than predicting no change. Against 8 measured barriers for electrons, in stacks with oxidised interfaces, HSE06 was 0.80 eV off on average (25% of their size), mostly too low. That failed our check, as it did no better between like cases than predicting no change. A defect's shift of the barrier had the measured sign in 9 of 9 cases in HSE06, as a median over sites, though 7 of those medians were under 0.1 eV. No formation energy or size of a shift was checked. Where this model's barriers differ from a real gate's, a defect inside the oxide can take another charge there, and its energy differs by about its charge times that. In r²SCAN, doubling the cell's area (at one k-point) lowered the formation energies of charged defects inside the oxide by 0.07 to 0.21 eV in HfO₂ (four cases, averaging 3.5% of their mean size) and by 0.4 to 0.5 eV in SiO₂ (three, 23%). It moved two in amorphous Al₂O₃ by −0.1 and +0.7 eV, the second of which had rebuilt the small cell's glass, and two at an interface by up to 0.06 eV. A harder search, from other random starts, agreed within 0.02 eV in 22 of 23 sampled cases, and lowered one O vacancy in a glass by 1.4 eV (23%). Both used only PET-MAD. Further starts from another learned potential lowered 5 of 50 cases by over 0.1 eV, by a median of 0.4 eV (19%) and up to 4.8, and the method says whether this case had those. No search annealed, so a lower form can still be missed, above all in a glass.", "conventions": "A formation energy exchanges atoms with F₂ molecules and O₂ molecules. Edges and peaks count from the Fermi level, and the near atoms' places from the defect, with z rising through the oxide from interface 1 to 2. The barrier runs from the Fermi level to the oxide's conduction edge, and HSE06's is for its own relaxed stack. The bands' shift fades towards a far electrode because the two are shorted. A peak is one in the density of Kohn–Sham states on the oxide's atoms near the defect, between −5 and +2.8 eV, and isn't a charge transition level. An orbital of both spins that lay wholly on those atoms would count as two states. The defect's charge state counts from the clean site, and is inferred from the count of electrons, the spin and the electrode's gain of Bader electrons, where those agree. Other charge states are given if they were found within 0.7 eV in r²SCAN, or 0.35 in HSE06. The electrode's gain is a tenth to four fifths of the charge, since the oxide's polarisation offsets part of it, and its outer layer can take part.", "the_site_in_the_clean_stack_in_r²SCAN": [{"atom": "O250", "bonds_angstrom": ["Hf 2.02", "Hf 2.15", "Hf 2.19"], "bader_charge": -1.35}], "formation_energy_eV": {"HSE06": 0.64, "LAK": 0.6, "r²SCAN": 0.6}, "inferred_charge_state": {"HSE06": "+1", "LAK": "+1", "r²SCAN": "+1"}, "electron_barrier_of_the_clean_interface_eV": {"HSE06": 1.36, "LAK": 1.04, "r²SCAN": 1.04}, "agreement_of_the_functionals": {"formation_energy": "the same sign in all, with a spread of 0.04 eV, or 7% of its mean size"}, "relaxed_structure": {"HSE06": {"bonds_angstrom": {"F290": {"Hf252": 2.17, "Hf260": 2.33, "Hf199": 2.34}}, "largest_move_of_a_host_atom_angstrom": {"within 5 Å": 0.24, "beyond": 0.07}, "near_atoms_angstrom": {"F290": [0.0, 0.0, 0.0], "Hf252": [0.32, 2.1, -0.45], "Hf260": [-0.63, -0.65, 2.15], "Hf199": [0.41, -2.24, -0.57], "O135": [1.15, -1.6, 1.42], "O280": [-2.18, 0.36, 1.11], "O241": [1.62, 1.7, 1.03], "O149": [-1.31, -2.2, 0.72], "O201": [-0.81, 1.48, -2.11], "O214": [-1.53, -1.38, -1.78], "O208": [1.12, -1.22, -2.18], "O240": [1.73, 1.63, -1.89], "Hf138": [-2.91, -0.88, -0.34], "O282": [2.98, -0.74, -0.23], "Hf231": [2.69, 0.08, 1.72], "O197": [-0.93, 2.9, 0.98], "Hf275": [-0.5, -0.29, -3.22]}}, "r²SCAN": {"bonds_angstrom": {"F290": {"Hf252": 2.18, "Hf199": 2.32, "Hf260": 2.33}}, "largest_move_of_a_host_atom_angstrom": {"within 5 Å": 0.24, "beyond": 0.08}}}, "electrons": {"HSE06": {"oxide_edges_nearest_the_defect_in_the_clean_stack_eV": {"valence": -4.31}, "those_edges_as_the_layer_of_defects_shifts_them_eV": {"valence": -4.55, "conduction": 1.0}, "peaks_that_it_adds_in_that_gap": "none found", "bader_electrons_gained_by_the_electrode": 0.43, "bader_charges": {"F290": -0.83, "Hf252": 2.79, "Hf260": 2.75, "Hf199": 2.79}, "their_changes_from_the_clean_stack": {"Hf252": 0.02, "Hf260": 0.01, "Hf199": 0.01}, "spin_on_the_near_atoms_muB": 0.0, "shift_of_the_oxide's_bands_eV_by_distance_from_that_interface": {"4 Å": -0.17, "7 Å": -0.21, "10 Å": -0.25, "12 Å": -0.21, "15 Å": -0.16}}, "LAK": {"oxide_edges_nearest_the_defect_in_the_clean_stack_eV": {"valence": -3.69, "conduction": 0.9}, "those_edges_as_the_layer_of_defects_shifts_them_eV": {"valence": -3.91, "conduction": 0.67}, "peaks_that_it_adds_in_that_gap": "none found", "bader_electrons_gained_by_the_electrode": 0.43, "bader_charges": {"F290": -0.83, "Hf252": 2.79, "Hf199": 2.78, "Hf260": 2.75}, "their_changes_from_the_clean_stack": {"Hf252": 0.01, "Hf199": 0.0, "Hf260": 0.01}, "spin_on_the_near_atoms_muB": 0.0, "shift_of_the_oxide's_bands_eV_by_distance_from_that_interface": {"4 Å": -0.15, "7 Å": -0.2, "10 Å": -0.23, "12 Å": -0.21, "15 Å": -0.15}}, "r²SCAN": {"oxide_edges_nearest_the_defect_in_the_clean_stack_eV": {"valence": -3.53}, "those_edges_as_the_layer_of_defects_shifts_them_eV": {"valence": -3.75, "conduction": 0.69}, "peaks_that_it_adds_in_that_gap": "none found", "bader_electrons_gained_by_the_electrode": 0.41, "bader_charges": {"F290": -0.82, "Hf252": 2.74, "Hf199": 2.74, "Hf260": 2.7}, "their_changes_from_the_clean_stack": {"Hf252": 0.02, "Hf199": 0.0, "Hf260": 0.01}, "spin_on_the_near_atoms_muB": 0.0, "shift_of_the_oxide's_bands_eV_by_distance_from_that_interface": {"4 Å": -0.15, "7 Å": -0.19, "10 Å": -0.22, "12 Å": -0.2, "15 Å": -0.14}}}, "run_times": ["search of the defect's forms with the learned potential PET-MAD (289 atoms): 213 s on 16 vCPUs (AMD EPYC).", "relaxation with r²SCAN (289 atoms): 139 s on 16 vCPUs (AMD EPYC).", "single point with r²SCAN, 4 runs (289 atoms): 327 to 941 s each on 32 vCPUs (AMD EPYC).", "relaxation with r²SCAN, 5 runs (289 atoms): 333 to 593 s each on 32 vCPUs (AMD EPYC).", "relaxations with a learned potential, and not DFT (289 atoms): 10 s on one shared H100.", "single point with HSE06, 2 runs (289 atoms): 304 to 329 s each on one H200.", "relaxation with HSE06, 2 runs (289 atoms): 60 to 69 s each on one H200.", "single point with HSE06 (289 atoms): 296 s on one H100.", "single point with LAK, 2 runs (289 atoms): 721 to 869 s each on 32 vCPUs (AMD EPYC)."]}